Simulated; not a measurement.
{"formula": "CoO", "space_group": "F-43m", "property": "band gap and magnetic moments under pressure", "method": {"name": "r²SCAN+U (U = 2.3 eV on Co), from cells of slightly less and more volume with the shape and atoms relaxed, at 0 K", "program": "dft", "known_error": "In our tests of r²SCAN on nine mostly stiff crystals without moments, the gap's dE/d ln V was on average 1.0 eV from the measured one and its dE/dP 7 meV per GPa, though a soft crystal's error per GPa can be many times that, and those tests say nothing of a magnet's slopes."}, "notes": ["The remaining notes are on the crystal's structure and ground state.", "In our tests on oxides, the gap in r²SCAN with a U missed measured ones by 0.5 eV on average, and was about as often too wide as too narrow.", "r²SCAN+U can choose the wrong magnetic order, or give one to a crystal that really has none."], "caution": "Some of these results are doubtful; see the notes after them.", "structure": {"cell": {"a": 4.56}, "sites": [["Co", "4a", 0, 0, 0], ["O", "4c", 0.25, 0.25, 0.25]], "relaxed_in": "r²SCAN+U (U = 2.3 eV on Co)", "starting_structure": "a calculated one from the Materials Project"}, "values": {"gap_slope_with_pressure_meV_per_GPa": 1.7, "gap_slope_with_log_volume_eV": -0.24, "least_direct_gap_slope_with_log_volume_eV": -0.44, "log_moment_slope_with_log_volume": 0.21, "hydrostatic_bulk_modulus_GPa": 144}, "measured": ["Measured on CoO (cubic, Fm-3m): bulk modulus 185 GPa (polycrystal, 293 K).", "Measured on CoO (halite, Fm-3m): bulk modulus 191 GPa (static compression).", "Measured on CoO (Fm-3m): bulk modulus 180 GPa."], "ground_state": {"method": "r²SCAN+U", "program": "dft", "energy_above_hull_meV_per_atom": 0, "band_gap_eV": 1.47, "magnetic_order": "antiferromagnetic"}, "notes_on_the_results": {"notes": ["With 2% less and more volume (steps of 0.02 in ln V), and the shape and atoms relaxed, in the same magnetic order, the pressure changes by +2.99 and −2.75 GPa, which is a bulk modulus of 144 GPa.", "The r²SCAN+U gap changes by +5 meV when squeezed and by −5 meV when stretched, so dE/d ln V is −0.24 eV and dE/dP is 1.7 meV per GPa.", "The least direct gap changes by +9 meV when squeezed and by −8 meV when stretched, so its dE/d ln V is −0.44 eV and its dE/dP is 3.1 meV per GPa.", "The integral of the spin density's size, which is 1.37 μB per atom, changes by −0.43% when squeezed and by +0.41% when stretched, so d ln m/d ln V is 0.21.", "A slope of under 1 eV in the volume is within the method's error, so even its sign is unsure.", "The remaining notes are on the crystal's structure and ground state.", "The lowest calculated mixture of competing phases rests on the fitted energy of Co, with which that metal's compounds are usually off by 0.1 eV for each of its atoms, and seldom by over 0.3. Alloys and other metal-rich compounds of Co are left out in r²SCAN+U, and one of them might lower the mixture.", "In its magnetic order, a distortion strains the crystal by up to 0.5%, which is averaged out in the structure that is given."]}, "run_times": {"this_property": ["r²SCAN+U relaxation in a fixed cell, 5 runs (8 atoms, 400 k-points, spin-polarised, 1 step): 8 to 9 s each on 16 vCPUs (AMD EPYC), summing to 41 s.", "r²SCAN+U single point with band energies, 3 runs (8 atoms, 400 k-points, bands at 41 k-points, spin-polarised): 16 to 17 s each on 4 vCPUs (AMD EPYC), summing to 50 s.", "Together these used 14 vCPU-minutes."]}}